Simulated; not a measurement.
{"series": "A free film of monoclinic (P2₁/c) ZrO2 with (111) faces, 5 layers of cations thick, at its crystal's own lattice, with n × (O added as a peroxide) on each face of the cell", "what_changes": "the number n", "about": "These values are gathered from the members' own records, and the series may have further members that aren't given here. A pair of members is compared in the methods that have both. The methods disagree on it if two put it in opposite orders, each by more than any stated margin, and it's otherwise too close to tell if one is within that margin. Signs are counted likewise. A percentage is null where the mean size is within the margin. Agreement between methods doesn't show that they're right.", "quantities": [{"quantity": "the mean surface energy of its two faces, against free O2 at 0 K, in J/m²", "methods_and_checks": ["Single points, in VASP unless another code is named, on r²SCAN+rVV10 structures that the learned potential PET-MAD searched, at 0 K with static nuclei. One-shot HSE06 is HSE06's energy and levels on r²SCAN+rVV10's orbitals, without self-consistency. It hasn't been checked against measurements. A search with twice the effort, from another seed, found a lower form, by over 0.02 J/m², in 3 of 34 films with an ending or moved ions that keep their phase. The largest gain was 0.09 J/m², or 8% of their mean surface energy. The records give the forms so found, but a film with no such start may have missed as much."], "members": [{"member": "n = 1", "r²SCAN+rVV10": 1.626, "r²SCAN": 1.438, "PBEsol": 1.332, "LDA": 1.462, "one-shot HSE06": 1.386}, {"member": "n = 4", "r²SCAN+rVV10": 2.026, "r²SCAN": 1.945, "PBEsol": 1.652, "LDA": 1.449, "one-shot HSE06": 2.031}], "agreement": {"margin": 0.02, "all methods": {"on_each_member's_sign": {"agree": 2, "disagree": 0}, "on_each_pair's_order": {"agree": 0, "disagree": 0, "too_close_to_tell": 1}}, "r²SCAN against r²SCAN+rVV10": {"on_each_member's_sign": {"agree": 2, "disagree": 0}, "on_each_pair's_order": {"agree": 1, "disagree": 0}, "mean_difference": -0.134, "mean_absolute_difference_as_percent_of_the_mean_size": 7.4, "mean_absolute_difference_in_changes_between_members_as_percent_of_their_mean_size": 26.8}, "PBEsol against r²SCAN+rVV10": {"on_each_member's_sign": {"agree": 2, "disagree": 0}, "on_each_pair's_order": {"agree": 1, "disagree": 0}, "mean_difference": -0.334, "mean_absolute_difference_as_percent_of_the_mean_size": 18.3, "mean_absolute_difference_in_changes_between_members_as_percent_of_their_mean_size": 20.0}, "LDA against r²SCAN+rVV10": {"on_each_member's_sign": {"agree": 2, "disagree": 0}, "on_each_pair's_order": {"agree": 0, "disagree": 0, "too_close_to_tell": 1}, "mean_difference": -0.37, "mean_absolute_difference_as_percent_of_the_mean_size": 20.3, "mean_absolute_difference_in_changes_between_members_as_percent_of_their_mean_size": 103.2}, "one-shot HSE06 against r²SCAN+rVV10": {"on_each_member's_sign": {"agree": 2, "disagree": 0}, "on_each_pair's_order": {"agree": 1, "disagree": 0}, "mean_difference": -0.117, "mean_absolute_difference_as_percent_of_the_mean_size": 6.7, "mean_absolute_difference_in_changes_between_members_as_percent_of_their_mean_size": 61.3}}}, {"quantity": "the film's energy over the compound's usual crystal, against free O2 at 0 K, in meV per cation", "methods_and_checks": ["Single points, in VASP unless another code is named, on r²SCAN+rVV10 structures that the learned potential PET-MAD searched, at 0 K with static nuclei. One-shot HSE06 is HSE06's energy and levels on r²SCAN+rVV10's orbitals, without self-consistency. It hasn't been checked against measurements. A search with twice the effort, from another seed, found a lower form, by over 0.02 J/m², in 3 of 34 films with an ending or moved ions that keep their phase. The largest gain was 0.09 J/m², or 8% of their mean surface energy. The records give the forms so found, but a film with no such start may have missed as much."], "members": [{"member": "n = 1", "r²SCAN+rVV10": 501.4, "r²SCAN": 443.5, "PBEsol": 410.8, "LDA": 450.8, "one-shot HSE06": 427.6}, {"member": "n = 4", "r²SCAN+rVV10": 624.8, "r²SCAN": 599.9, "PBEsol": 509.5, "LDA": 446.9, "one-shot HSE06": 626.5}], "agreement": {"margin": 3.0, "all methods": {"on_each_member's_sign": {"agree": 2, "disagree": 0}, "on_each_pair's_order": {"agree": 0, "disagree": 1}}, "r²SCAN against r²SCAN+rVV10": {"on_each_member's_sign": {"agree": 2, "disagree": 0}, "on_each_pair's_order": {"agree": 1, "disagree": 0}, "mean_difference": -41.4, "mean_absolute_difference_as_percent_of_the_mean_size": 7.4, "mean_absolute_difference_in_changes_between_members_as_percent_of_their_mean_size": 26.7}, "PBEsol against r²SCAN+rVV10": {"on_each_member's_sign": {"agree": 2, "disagree": 0}, "on_each_pair's_order": {"agree": 1, "disagree": 0}, "mean_difference": -103.0, "mean_absolute_difference_as_percent_of_the_mean_size": 18.3, "mean_absolute_difference_in_changes_between_members_as_percent_of_their_mean_size": 20.0}, "LDA against r²SCAN+rVV10": {"on_each_member's_sign": {"agree": 2, "disagree": 0}, "on_each_pair's_order": {"agree": 0, "disagree": 1}, "mean_difference": -114.0, "mean_absolute_difference_as_percent_of_the_mean_size": 20.3, "mean_absolute_difference_in_changes_between_members_as_percent_of_their_mean_size": 103.2}, "one-shot HSE06 against r²SCAN+rVV10": {"on_each_member's_sign": {"agree": 2, "disagree": 0}, "on_each_pair's_order": {"agree": 1, "disagree": 0}, "mean_difference": -36.0, "mean_absolute_difference_as_percent_of_the_mean_size": 6.7, "mean_absolute_difference_in_changes_between_members_as_percent_of_their_mean_size": 61.2}}}, {"quantity": "the film's gap, in eV", "methods_and_checks": ["Single points, in VASP unless another code is named, on r²SCAN+rVV10 structures that the learned potential PET-MAD searched, at 0 K with static nuclei. One-shot HSE06 is HSE06's energy and levels on r²SCAN+rVV10's orbitals, without self-consistency. The crystals' ionisation energies in HSE06, one-shot or self-consistent, against 9 from photoemission on oxides and GaN: 7% off on average (our mark is 10%), and 3 are too large in size; the changes between them are 71% off (mark 50%), and 24 of 27 go the right way. This missed our marks. A search with twice the effort, from another seed, found a lower form, by over 0.02 J/m², in 3 of 34 films with an ending or moved ions that keep their phase. The largest gain was 0.09 J/m², or 8% of their mean surface energy. The records give the forms so found, but a film with no such start may have missed as much. One-shot gaps are wider than self-consistent ones by 10% in TiO2, 32% in CeO2, and within 5% of them in our other compounds that had both."], "members": [{"member": "n = 1", "r²SCAN+rVV10": 3.41, "one-shot HSE06": 4.77}, {"member": "n = 4", "r²SCAN+rVV10": 3.65, "one-shot HSE06": 5.08}], "agreement": {"margin": 0.05, "one-shot HSE06 against r²SCAN+rVV10": {"on_each_member's_sign": {"agree": 2, "disagree": 0}, "on_each_pair's_order": {"agree": 1, "disagree": 0}, "mean_difference": 1.39, "mean_absolute_difference_as_percent_of_the_mean_size": 39.5, "mean_absolute_difference_in_changes_between_members_as_percent_of_their_mean_size": 29.2}}}, {"quantity": "the crystal's ionisation energy through the film's faces, as their mean, in eV", "methods_and_checks": ["Single points, in VASP unless another code is named, on r²SCAN+rVV10 structures that the learned potential PET-MAD searched, at 0 K with static nuclei. One-shot HSE06 is HSE06's energy and levels on r²SCAN+rVV10's orbitals, without self-consistency. The crystals' ionisation energies in HSE06, one-shot or self-consistent, against 9 from photoemission on oxides and GaN: 7% off on average (our mark is 10%), and 3 are too large in size; the changes between them are 71% off (mark 50%), and 24 of 27 go the right way. This missed our marks. A search with twice the effort, from another seed, found a lower form, by over 0.02 J/m², in 3 of 34 films with an ending or moved ions that keep their phase. The largest gain was 0.09 J/m², or 8% of their mean surface energy. The records give the forms so found, but a film with no such start may have missed as much. One-shot gaps are wider than self-consistent ones by 10% in TiO2, 32% in CeO2, and within 5% of them in our other compounds that had both."], "members": [{"member": "n = 1", "r²SCAN+rVV10": 7.45, "one-shot HSE06": 8.18}, {"member": "n = 4", "r²SCAN+rVV10": 7.83, "one-shot HSE06": 8.56}], "agreement": {"margin": 0.05, "one-shot HSE06 against r²SCAN+rVV10": {"on_each_member's_sign": {"agree": 2, "disagree": 0}, "on_each_pair's_order": {"agree": 1, "disagree": 0}, "mean_difference": 0.73, "mean_absolute_difference_as_percent_of_the_mean_size": 9.6, "mean_absolute_difference_in_changes_between_members_as_percent_of_their_mean_size": 0.0}}}, {"quantity": "the energy of the change from the bare film, against free O2 at 0 K, in eV for each (O added as a peroxide)", "methods_and_checks": ["Single points, in VASP unless another code is named, on r²SCAN+rVV10 structures that the learned potential PET-MAD searched, at 0 K with static nuclei. One-shot HSE06 is HSE06's energy and levels on r²SCAN+rVV10's orbitals, without self-consistency. It hasn't been checked against measurements. A search with twice the effort, from another seed, found a lower form, by over 0.02 J/m², in 3 of 34 films with an ending or moved ions that keep their phase. The largest gain was 0.09 J/m², or 8% of their mean surface energy. The records give the forms so found, but a film with no such start may have missed as much."], "members": [{"member": "n = 1", "r²SCAN+rVV10": 0.19, "r²SCAN": 0.301, "PBEsol": 0.152, "LDA": -0.177, "one-shot HSE06": 0.445}, {"member": "n = 4", "r²SCAN+rVV10": 0.356, "r²SCAN": 0.466, "PBEsol": 0.285, "LDA": -0.054, "one-shot HSE06": 0.608}], "agreement": {"margin": 0.03, "all methods": {"on_each_member's_sign": {"agree": 0, "disagree": 2}, "on_each_pair's_order": {"agree": 1, "disagree": 0}}, "r²SCAN against r²SCAN+rVV10": {"on_each_member's_sign": {"agree": 2, "disagree": 0}, "on_each_pair's_order": {"agree": 1, "disagree": 0}, "mean_difference": 0.111, "mean_absolute_difference_as_percent_of_the_mean_size": 40.5, "mean_absolute_difference_in_changes_between_members_as_percent_of_their_mean_size": 0.6}, "PBEsol against r²SCAN+rVV10": {"on_each_member's_sign": {"agree": 2, "disagree": 0}, "on_each_pair's_order": {"agree": 1, "disagree": 0}, "mean_difference": -0.0545, "mean_absolute_difference_as_percent_of_the_mean_size": 20.0, "mean_absolute_difference_in_changes_between_members_as_percent_of_their_mean_size": 19.9}, "LDA against r²SCAN+rVV10": {"on_each_member's_sign": {"agree": 0, "disagree": 2}, "on_each_pair's_order": {"agree": 1, "disagree": 0}, "mean_difference": -0.388, "mean_absolute_difference_as_percent_of_the_mean_size": 142.3, "mean_absolute_difference_in_changes_between_members_as_percent_of_their_mean_size": 25.9}, "one-shot HSE06 against r²SCAN+rVV10": {"on_each_member's_sign": {"agree": 2, "disagree": 0}, "on_each_pair's_order": {"agree": 1, "disagree": 0}, "mean_difference": 0.254, "mean_absolute_difference_as_percent_of_the_mean_size": 92.9, "mean_absolute_difference_in_changes_between_members_as_percent_of_their_mean_size": 1.8}}}, {"quantity": "the mean surface stress, in N/m", "methods_and_checks": ["Single points, in VASP unless another code is named, on r²SCAN+rVV10 structures that the learned potential PET-MAD searched, at 0 K with static nuclei. One-shot HSE06 is HSE06's energy and levels on r²SCAN+rVV10's orbitals, without self-consistency. It hasn't been checked against measurements. A search with twice the effort, from another seed, found a lower form, by over 0.02 J/m², in 3 of 34 films with an ending or moved ions that keep their phase. The largest gain was 0.09 J/m², or 8% of their mean surface energy. The records give the forms so found, but a film with no such start may have missed as much."], "members": [{"member": "n = 1", "r²SCAN+rVV10": 2.87}, {"member": "n = 4", "r²SCAN+rVV10": -0.5}]}]}